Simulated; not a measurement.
{"formula": "Ba3CaSi2", "space_group": "Ibam", "property": "phonon spectrum", "method": {"name": "harmonic phonons by finite displacements in r²SCAN", "program": "The DFT code for the forces and phonopy 4.13 for the interpolation, with our own scripts for the force constants and sums", "known_error": "In our tests of r²SCAN on insulators without moments, the highest optical frequency at Γ, without any longitudinal shift, was typically 1.3% from the measured one (91 crystals) and the entropy at 298 K 1.2% (62), with nine in ten within about 6 and 4%, but one soft polar mode was 30% too low."}, "notes": ["The force constants are from frozen waves at 5 distinct wavevectors, on a superlattice that is at least 14 Å across. The softest waves were calculated again with more k-points.", "The sums over the modes are given whether or not the crystal survives to each temperature, and leave out anharmonicity and thermal expansion.", "An instability between the calculated wavevectors could be missed, as could a weak one to a uniform strain.", "The Debye temperature is that of a Debye spectrum with the same mean frequency, and can lie far from the usual one, which rests on the sound waves.", "The dispersion's lines are in the reciprocal axes of the conventional cell, and run from Γ up to the wave that doubles the primitive cell. A point with * is interpolated, which is least sure for the lowest branches, and can make a real mode imaginary. Without the LO–TO splitting, its longitudinal modes may be too low at ζ = 0, and any interpolated point is less sure.", "Wavevectors q are in the reciprocal axes of the conventional cell. After ≡ comes the shortest equivalent one."], "caution": "Some of these results are doubtful; see the notes after them.", "structure": {"cell": {"a": 7.693, "b": 16.066, "c": 7.276}, "sites": [["Ba", "4a", 0, 0, 0.25], ["Ba", "8j", 0.204, 0.313, 0], ["Ca", "4b", 0.5, 0, 0.25], ["Si", "8j", 0.2225, 0.6131, 0]], "relaxed_in": "r²SCAN", "starting_structure": "a calculated one from the Alexandria database"}, "values": {"has_imaginary_modes": false, "highest_frequency_cm-1": 246, "optical_frequencies_at_gamma_cm-1": [35, 41, 46, 48, 51, 55, 60, 62, 66, 70, 72, 78, 88, 91, 91, 94, 130, 135, 149, 158, 173, 177, 180, 183, 185, 192, 194, 196, 205, 207, 208, 220, 229], "frequencies_at_zone_boundary_cm-1": {"q = (0, 0, 1) ≡ (0, 1, 0)": [22, 22, 32, 36, 36, 38, 63, 65, 67, 68, 68, 70, 76, 77, 80, 82, 85, 86, 96, 129, 132, 135, 141, 167, 173, 178, 182, 183, 185, 187, 195, 211, 220, 223, 243, 244], "q = (1/2, 1/2, 0)": [26, 28, 28, 33, 48, 52, 52, 52, 57, 66, 68, 68, 79, 81, 82, 85, 94, 95, 95, 134, 134, 143, 147, 173, 178, 178, 181, 185, 187, 189, 202, 203, 221, 223, 232, 240], "q = (0, 1/2, 1/2)": [35, 35, 40, 40, 45, 45, 56, 56, 62, 62, 76, 76, 76, 76, 81, 81, 87, 87, 135, 135, 140, 140, 145, 145, 182, 182, 186, 186, 194, 194, 204, 204, 220, 220, 228, 228], "q = (1/2, 0, 1/2)": [41, 41, 44, 44, 46, 46, 53, 53, 61, 61, 70, 70, 78, 78, 84, 84, 90, 90, 133, 133, 139, 139, 142, 142, 184, 184, 187, 187, 196, 196, 204, 204, 218, 218, 224, 224]}, "dispersion_cm-1": {"(ζ, 0, 0)": {"ζ = 0": [0, 0, 0, 35, 41, 46, 48, 51, 55, 60, 62, 66, 70, 72, 78, 88, 91, 91, 94, 130, 135, 149, 158, 173, 177, 180, 183, 185, 192, 194, 196, 205, 207, 208, 220, 229], "ζ = 1/2*": [24, 28, 31, 34, 48, 50, 52, 54, 58, 66, 67, 69, 75, 81, 85, 86, 93, 93, 94, 134, 137, 143, 145, 171, 177, 178, 180, 186, 187, 191, 194, 215, 216, 225, 232, 239], "ζ = 1": [22, 22, 32, 36, 36, 38, 63, 65, 67, 68, 68, 70, 76, 77, 80, 82, 85, 86, 96, 129, 132, 135, 141, 167, 173, 178, 182, 183, 185, 187, 195, 211, 220, 223, 243, 244]}, "(0, ζ, 0)": {"ζ = 0": [0, 0, 0, 35, 41, 46, 48, 51, 55, 60, 62, 66, 70, 72, 78, 88, 91, 91, 94, 130, 135, 149, 158, 173, 177, 180, 183, 185, 192, 194, 196, 205, 207, 208, 220, 229], "ζ = 1/2*": [14, 19, 30, 34, 35, 40, 49, 61, 61, 62, 68, 71, 71, 76, 77, 85, 87, 89, 95, 129, 133, 146, 146, 171, 175, 179, 184, 184, 186, 191, 194, 210, 215, 222, 222, 240], "ζ = 1": [22, 22, 32, 36, 36, 38, 63, 65, 67, 68, 68, 70, 76, 77, 80, 82, 85, 86, 96, 129, 132, 135, 141, 167, 173, 178, 182, 183, 185, 187, 195, 211, 220, 223, 243, 244]}, "(0, 0, ζ)": {"ζ = 0": [0, 0, 0, 35, 41, 46, 48, 51, 55, 60, 62, 66, 70, 72, 78, 88, 91, 91, 94, 130, 135, 149, 158, 173, 177, 180, 183, 185, 192, 194, 196, 205, 207, 208, 220, 229], "ζ = 1/2*": [34, 39, 39, 41, 44, 45, 54, 59, 60, 64, 71, 73, 77, 79, 81, 84, 84, 88, 132, 133, 141, 144, 145, 146, 181, 183, 184, 188, 193, 195, 203, 206, 210, 222, 228, 234], "ζ = 1": [22, 22, 32, 36, 36, 38, 63, 65, 67, 68, 68, 70, 76, 77, 80, 82, 85, 86, 96, 129, 132, 135, 141, 167, 173, 178, 182, 183, 185, 187, 195, 211, 220, 223, 243, 244]}}, "density_of_states": {"bin_width_cm-1": 20, "percent_of_modes": [0, 9, 14, 15, 12, 1, 8, 5, 4, 16, 8, 8, 0]}, "mean_frequency_cm-1": 121, "mean_frequency_by_element_cm-1": {"Ba": 68, "Ca": 157, "Si": 182}, "debye_temperature_of_the_mean_frequency_K": 231, "widest_gap_cm-1": 0, "zero_point_energy_meV_per_atom": 22.4, "vibrational_free_energy_meV_per_atom": {"50 K": 21, "100 K": 14, "200 K": -15, "298 K": -54, "600 K": -220, "1000 K": -500}, "vibrational_entropy_J_per_K_mol_atoms": {"50 K": 8.5, "100 K": 19.2, "200 K": 34.0, "298 K": 43.4, "600 K": 60.6, "1000 K": 73.2}, "isochoric_heat_capacity_J_per_K_mol_atoms": {"50 K": 11.8, "100 K": 19.0, "200 K": 23.1, "298 K": 24.1, "600 K": 24.7, "1000 K": 24.9}, "isochoric_specific_heat_at_298_K_J_per_g_K": 0.284, "mean_on_site_force_constant_N_per_m": {"Ba": 46, "Ca": 63, "Si": 58}, "rms_displacement_along_one_axis_at_298_K_Å": {"Ba": 0.146, "Ca": 0.118, "Si": 0.125}, "rms_displacement_along_one_axis_at_0_K_Å": {"Ba": 0.047, "Ca": 0.056, "Si": 0.062}, "rms_displacement_by_axis_at_298_K_Å": {"Ba": {"a": 0.148, "b": 0.128, "c": 0.161}, "Ca": {"a": 0.12, "b": 0.122, "c": 0.113}, "Si": {"a": 0.126, "b": 0.116, "c": 0.132}}}, "ground_state": {"method": "r²SCAN", "program": "dft", "energy_above_hull_meV_per_atom": 44, "magnetic_order": "none"}, "notes_on_the_results": {"notes": ["With so small a gap the electrons are smeared by 0.15 eV, as a metal's are, which can put some of them across it.", "The band gap in r²SCAN is too small for Born charges, so the LO–TO splitting is left out near Γ, and the top of each band of modes may be too low. So may the highest frequency, and any gap between the bands may be too wide or not be real.", "The zone's boundary is listed only where a wave doubles the cell. The softest mode there has 95% of its kinetic energy on Ba, and moves the atoms mostly along c. Ba moves furthest.", "The spectrum has no gap wider than 6 cm⁻¹.", "The remaining notes are on the crystal's structure and ground state.", "In r²SCAN, a gap as narrow as this crystal's is often half the real one, or less."]}, "run_times": {"this_property": ["r²SCAN single point (12 atoms, 128 k-points): 25 s on 4 vCPUs (AMD EPYC).", "r²SCAN single point, 55 runs: from 18 s (12 atoms, 128 k-points) to 3.6 min (24 atoms, 192 k-points) on 16 vCPUs, summing to 45 min.", "phonopy, phonon spectrum and thermal properties from given force constants (12 atoms): 2 s on 4 vCPUs (AMD EPYC).", "phonopy, phonon density of states from given force constants (12 atoms): 2 s on 4 vCPUs (AMD EPYC).", "phonopy, phonon dispersion from given force constants (12 atoms): 2 s on 4 vCPUs (AMD EPYC).", "Together these used 12 vCPU-hours."]}}